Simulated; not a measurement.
{"formula": "MgMn2Se3", "space_group": "Immm", "property": "magnetocrystalline anisotropy and orbital moments", "method": {"name": "r²SCAN with spin–orbit coupling, in the projected form, by second variation", "program": "dft", "known_error": "On insulators with first-row d³ or high-spin d⁵ ions in our tests, it missed the measured anisotropy by up to 0.35 meV per magnetic atom. On eight of those in the DFT code, second variation missed by up to 0.13 meV, which was half of that crystal's measured value, and gave the wrong sign for one with a tiny anisotropy. r²SCAN has no unique form for spins that can tilt. On 60 random magnets with small cells, in the DFT code but with older PAW data and coarser k-meshes, the spin–orbit part in its multicollinear form, which we trust less, differed from the projected form's by a median of 21%, and had the other sign for 6. In the projected form, second variation came within 10% of self-consistent runs for 56 of the 58 of those that had both."}, "notes": ["These values belong to the calculated collinear order, which may well not be the real one, and another order would have others.", "The anisotropy is for 0 K, and includes the dipolar energy. We haven't tested the orbital moments against measurements.", "An element's sites are numbered as they come in the structure.", "The remaining notes are on the crystal's structure and ground state.", "A non-collinear magnetic order, of which none was calculated, may be lower.", "r²SCAN can choose the wrong magnetic order, or give one to a crystal that really has none."], "caution": "The crystal's structure or ground state is in some doubt; see the notes after the results.", "structure": {"cell": {"a": 3.851, "b": 5.444, "c": 11.544}, "sites": [["Mg", "2a", 0, 0, 0], ["Mn", "4i", 0, 0, 0.3334], ["Se", "2d", 0.5, 0, 0.5], ["Se", "4j", 0.5, 0, 0.1676]], "relaxed_in": "r²SCAN", "starting_structure": "a calculated one from the Alexandria database"}, "values": {"anisotropy_constant_MJ_per_m3": 0.13, "anisotropy_energy_meV_per_magnetic_atom": 0.048, "easy_axis": "a", "hard_axis": "[0 1 0.54]", "direction_is_clear_of_the_known_error": false, "orbital_moments_μB": {"spins along a": {"Mn": 0.013}, "spins along [0 1 −0.41]": {"Mn": 0.013}}}, "ground_state": {"method": "r²SCAN", "program": "dft", "energy_above_hull_meV_per_atom": 36, "magnetic_order": "antiferromagnetic"}, "notes_on_the_results": {"notes": ["In the calculated order, spins are opposed in 3/7 of the Mn–Mn pairs at 3.85 Å and in all at 5.44 Å. The real crystal's pattern can be another.", "Spin–orbit coupling is added to the collinear state by second variation. In r²SCAN the spin moments within atomic spheres are Mn ±4.40, Se2 ±0.04 μB. Without spin–orbit coupling, and on a rough k-mesh, the gap is about 1.8 eV.", "The easiest direction comes out as a. Spins along [0 1 −0.41] cost 0.048 meV per magnetic atom more, and along [0 1 0.54], the hardest, 0.104. The barrier between the first two is K = 0.128 MJ/m³. K is less than semilocal functionals usually miss by in an insulator, so which direction is easier isn't settled. The order has less symmetry than the crystal, and this is for the domain whose spins are reversed by the shortest step along [1 1 −1] and kept by that along [111].", "In meV per magnetic atom, the energy along [0 1 −0.41] less that along a is made of +0.003 from spin–orbit coupling in second variation and +0.046 from the dipolar fields between the atoms (without a sample's shape). Half the change in each element's spin–orbit energy is Mg +0.000, Mn +0.004, Se −0.001. That splits what two elements cause together equally between them, and would add up to the first part if second order were exact.", "Orbital moments are means over a site's atoms, projected on orthogonalised (Löwdin) atomic orbitals, in second variation, and positive where parallel to the atom's spin.", "The dipolar part is summed over the spin density of the run without spin–orbit coupling. It leaves out each atom's field on itself, taking an atom to be all the points that lie nearest to it.", "In its projected form, r²SCAN sees the spin density only along the direction that is being tested, so a tilt of the spins away from that direction has no exchange field.", "The finest k-mesh has 288 points, with a smearing of 0.05 eV. The directions are compared by their free energies at that smearing. The PAW data and the cutoff, of 528 eV, are the defaults of the DFT code.", "The remaining notes are on the crystal's structure and ground state.", "In its magnetic order, a distortion shifts atoms by up to 0.02 Å, which is averaged out in the structure that is given.", "Without a U, the gap in r²SCAN of a compound with moments on an open d shell can be several times too narrow."]}, "run_times": {"this_property": ["r²SCAN single point (12 atoms, 36 k-points, spin-polarised): 11 s on 4 vCPUs (Intel Xeon).", "NumPy and SciPy, dipolar sum over the spin density: 5 s on 4 vCPUs (Intel Xeon).", "r²SCAN single point with force-theorem magnetic anisotropy, continued from the converged state, 2 runs (12 atoms, 36 k-points, spin-polarised): 40 s and 1.9 min (288-point k-mesh for the non-self-consistent bands) on 4 vCPUs (Intel Xeon).", "Together these used 11 vCPU-minutes."]}}